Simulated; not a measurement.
{"formula": "Zn2Si2AsP3", "space_group": "C2", "property": "doping limits", "method": {"name": "r²SCAN supercells of the charged native defects, at one k-point, corrected for their size, and set against HSE06's band edges", "program": "VASP 6.6.1, with our DFT code for the band edges and the permittivity, and pydefect 0.10.1 for the correction", "known_error": "Where two crystals' limits differed by 0.75 eV or more, the one with the lower value had reached the higher measured carrier density in 26 of 26 p-type pairs, mostly against three oxides, and 36 of 47 n-type ones, and in wide gaps the limits can be too hopeful by 0.7 eV or more."}, "notes": ["A limit is the Fermi level at which the first of these native defects costs nothing, and says nothing of whether a dopant dissolves or is shallow.", "The remaining notes are on the crystal's structure and ground state.", "The gap in r²SCAN is typically 20 to 30% too narrow, by our tests."], "values": {"host_band_gap_eV": 1.9, "p_type_limit_above_valence_band_eV": -0.08, "n_type_limit_below_conduction_band_eV": 0.14, "growth_for_these_limits": "the best for each doping"}, "structure": {"cell": {"a": 11.867, "b": 5.424, "c": 5.443, "beta": 116.99}, "sites": [["Zn", "4c", 0.1287, 0, 0.8704], ["Si", "4c", 0.1269, 0.5136, 0.3824], ["As", "2a", 0, 0.2698, 0], ["P", "2b", 0, 0.7427, 0.5], ["P", "4c", 0.2499, 0.7595, 0.268]], "relaxed_in": "r²SCAN", "starting_structure": "a calculated one from the Materials Project"}, "ground_state": {"method": "r²SCAN", "program": "our DFT code", "energy_above_hull_meV_per_atom": 4, "magnetic_order": "none"}, "notes_on_the_results": {"notes": ["The limits are from vacancies of Zn, Si, As and P; interstitial Zn, Si, As and P; the antisites P on Zn, P on Si, As on Zn, As on Si, Zn on P, Zn on As, Si on Zn, Zn on Si, Si on P and Si on As. Net charges are in brackets, with any spin. With its electrons paired, each is taken at its usual charges, or, if it has none, at growing charges of both signs, up to one that is too great for it, and beyond 4 only as far as its ions' full charges lead. Unpaired electrons are tried where one of those states has a level for them. A listed state needn't be the defect's stable one anywhere in the gap, and at a high charge may include carriers that the host traps beside it. The supercell has 48 atoms, and its images lie 10.1 Å apart. There, at one k-point, VASP relaxed 137 defect structures with PBEsol, and then, with r²SCAN, each defect's best at each charge that it held. A relaxation stops, often at its first step in the second functional, once it is predicted to gain under 4 meV more in the first or 8 meV in the second, and that gain is counted. One that runs out of steps may have up to 50 meV left. The size correction (after Kumagai and Oba) uses a static permittivity of 11.5 to 11.6 by axis.", "Aligned by the mean electrostatic potential, HSE06's valence-band top lies 0.30 eV below r²SCAN's, and its conduction-band bottom 0.10 eV above r²SCAN's, whose gap is 1.50 eV with the supercell's settings. The chemical potentials are bounded by the crystal's competing phases, calculated in our DFT code with r²SCAN at 0 K. Any lower form of its own formula is ignored. These energies put the crystal 4 meV per atom above its competing phases, which is within the functional's error, so the chemical potentials are those at which those phases coexist.", "p-type limit: −0.08 eV, counted from the valence-band top into the gap, and so inside the band. Only with the Fermi level there would Si on Zn (2+) cost nothing. By HSE06's edges that is too near the edge to tell whether p-type doping is hindered. This is with chemical potentials, counted from the elements at 0 K, of −0.22 eV for Zn, −0.45 eV for Si, −0.23 eV for As and −0.48 eV for P, in equilibrium with solid ZnSiAs₂ from the Materials Project, solid ZnSiP₂ from the Materials Project, solid Zn₃As₂ from the Materials Project and solid ZnAs₂ from the Materials Project.", "In that growth, with the Fermi level at the valence-band top, the formation energies, in the order in which the donors would pin it, are 0.17 eV for Si on Zn (2+), 0.39 eV for P on Si (+), 0.89 eV for interstitial Zn (2+), 0.46 eV for As on Si (+), 1.63 eV for As on Zn (3+), 1.83 eV for P on Zn (3+), 2.21 eV for the P vacancy (3+), 2.24 eV for Zn on P (3+), 1.54 eV for As on Zn (2+, spin 1/2), 3.42 eV for interstitial Si (4+), 2.70 eV for Zn on As (3+), 1.82 eV for Zn on P (2+, spin 1/2), 1.94 eV for Zn on As (2+, spin 1/2), 1.95 eV for P on Zn (2+, spin 1/2), 2.08 eV for the P vacancy (2+, spin 1/2), 3.19 eV for interstitial Si (3+, spin 1/2), 3.24 eV for interstitial As (3+), 3.39 eV for interstitial P (3+), 1.42 eV for Si on Zn (+, spin 1/2), 1.49 eV for Zn on As (+), 3.00 eV for interstitial Si (2+), 3.09 eV for interstitial P (2+, spin 1/2), 3.13 eV for interstitial As (2+, spin 1/2), 1.61 eV for Zn on P (+), 1.90 eV for the P vacancy (+), 1.90 eV for As on Zn (+), 2.12 eV for interstitial Zn (+, spin 1/2), 2.14 eV for the As vacancy (+), 2.44 eV for P on Zn (+), 3.12 eV for interstitial P (+), 3.57 eV for interstitial As (+) and 4.10 eV for interstitial Si (+, spin 1/2). Si on Zn (2+) has 3 P at 2.31 Å and 1 As at 2.39 Å, where Zn had 3 P at 2.37 Å and 1 As at 2.44 Å.", "n-type limit: 0.14 eV, counted from the conduction-band bottom into the gap. With the Fermi level there, Zn on Si (2−) costs nothing. By HSE06's edges that is too near the edge to tell whether n-type doping is hindered. This is with chemical potentials, counted from the elements at 0 K, of −0.78 eV for Zn, −0.16 eV for Si, −0.09 eV for As and −0.34 eV for P, in equilibrium with solid ZnSiAs₂ from the Materials Project, solid ZnSiP₂ from the Materials Project, solid SiAs (structure by analogy) and solid SiAs₂ from the Materials Project.", "In that growth, with the Fermi level at the conduction-band bottom, the formation energies, in the order in which the acceptors would pin it, are −0.27 eV for Zn on Si (2−), −0.08 eV for the Zn vacancy (2−), 1.86 eV for the Si vacancy (4−), 0.49 eV for Si on As (−), 0.54 eV for Si on P (−), 1.85 eV for the Si vacancy (3−, spin 1/2), 3.32 eV for the As vacancy (4−, spin 1/2), 2.86 eV for the P vacancy (3−), 3.03 eV for the As vacancy (3−), 1.11 eV for Zn on Si (−, spin 1/2), 2.35 eV for the P vacancy (2−, spin 1/2), 3.53 eV for Zn on As (3−), 3.61 eV for Zn on P (3−), 1.32 eV for the Zn vacancy (−, spin 1/2), 2.73 eV for the As vacancy (2−, spin 1/2), 2.76 eV for Zn on P (2−, spin 1/2), 2.79 eV for Zn on As (2−, spin 1/2), 5.38 eV for interstitial P (3−), 5.41 eV for interstitial As (3−), 2.09 eV for the P vacancy (−), 2.38 eV for the As vacancy (−), 4.80 eV for interstitial P (2−, spin 1/2), 2.55 eV for Zn on P (−), 2.68 eV for Zn on As (−), 3.02 eV for interstitial P (−) and 3.47 eV for interstitial As (−). Zn on Si (2−) has 3 P at 2.33 Å and 1 As at 2.41 Å, where Si had 3 P at 2.26 Å and 1 As at 2.35 Å.", "The As vacancy (3+), the As vacancy (2+), Zn on P (5+), Zn on P (4+), Zn on As (5+) and Zn on As (4+) are left out, since each doesn't hold that charge here, and takes electrons from the valence band or from distant atoms. Interstitial As (2−) is left out, since it doesn't hold that charge here, and gives electrons to the conduction band or to distant atoms. A hole or an electron in a wide orbital that is made of a band's own states is taken to move with that band's edge from r²SCAN to HSE06. The formation energies above include that change, which is 0.60 eV for Zn on P (3+), 0.30 eV for Zn on P (2+, spin 1/2), 0.60 eV for Zn on As (3+), 0.30 eV for Zn on As (2+, spin 1/2), 0.30 eV for the Zn vacancy (−, spin 1/2), 0.20 eV for interstitial As (3−), 0.20 eV for Zn on P (3−), 0.20 eV for Zn on As (3−) and 0.30 eV for Zn on Si (−, spin 1/2)."]}, "run_times": {"this_property": ["Our DFT code, r²SCAN single point (8 atoms, 60 k-points): 5 s on 4 vCPUs (Intel Xeon).", "Our DFT code, HSE06 single point with band energies (8 atoms, 5×5×5 k-mesh, bands at 3 k-points): 59 s on 16 vCPUs (Intel Xeon).", "Our DFT code, r²SCAN single point with band energies (8 atoms, 128 k-points, bands at 4 k-points): 8 s on 4 vCPUs (Intel Xeon).", "Our DFT code, r²SCAN DFPT Γ-point phonons, permittivity and Born charges with their ground state (8 atoms, 128 k-points, 320-point k-mesh for the field's response in a reduced basis): 3.0 min on 16 vCPUs (Intel Xeon).", "pydefect, finite-size charge corrections, 196 runs: 1 to 3 s each on 4 vCPUs, summing to 7.2 min.", "Its runs, timed or not, include those on the perfect crystal, and any on an element, but not those behind its hull of competing phases."]}}